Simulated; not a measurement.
{"formula": "InGa2Sb3", "space_group": "Cc", "property": "point defect", "of": {"defect": "interstitial H"}, "method": {"name": "DD-RSH-CAM supercell at one k-point, with the atoms held where r²SCAN+rVV10 left them after a search in PBEsol, and corrected for its size", "program": "Our DFT code for the hybrid's energies, with VASP 6.6.1 for the search and the defect's orbitals, our DFT code for the band gap and the permittivities, and pydefect 0.10.1 for the correction", "known_error": "Hydrogen's levels were 0.13 eV from measured ones on average in eight semiconductors. Those checks against measurement, and any on this hybrid's levels in the notes, took its energies from VASP, and weren't repeated with our DFT code's, which are used here."}, "notes": ["Those differ slightly, which adds to the error of any difference between the runs, and can by itself fail a check.", "Charges from +1 to −1 were calculated, in a supercell of 48 atoms whose images lie 11.7 Å apart. There, at one mean-value k-point, away from Γ, VASP relaxed eleven defect structures with PBEsol, and then, with r²SCAN+rVV10, the best at each charge that the defect held. A relaxation stops, often at its first step in the second functional, once it is predicted to gain under 4 meV more in the first or 8 meV in the second, and that gain is counted. One that runs out of steps may have up to 50 meV left. The size correction (after Kumagai and Oba) uses a static permittivity of 14.4 to 15.1 by axis, from our DFT code's perturbation theory with r²SCAN. That functional gives this crystal a direct gap of only 0.32 eV, so the permittivity is a rough one, from a coarse k-mesh that avoids the points of high symmetry.", "Only its likeliest places were calculated, so a lower one may have been missed. Only the nearest neighbours are listed, so longer bonds may be left out.", "The remaining notes are on the crystal's structure and ground state.", "The ground state's two gaps alone don't show whether spin–orbit coupling has inverted the bands.", "With spin–orbit coupling a gap in r²SCAN+rVV10 is usually too narrow, unless the bands are inverted, so it needn't be nearer the real one than the gap without."], "caution": "The crystal's structure or ground state is in some doubt; see the notes after the results.", "values": {"host_band_gap_eV": 0.74, "stable_charges": [1, -1], "transition_levels": [{"charges": "+1/-1", "above_valence_band_eV": 0.47, "below_conduction_band_eV": 0.27}]}, "structure": {"cell": {"a": 7.64, "b": 13.249, "c": 7.629, "beta": 109.3}, "sites": [["In", "4a", 0, 0.0855, 0], ["Ga", "4a", 0.0002, 0.4168, -0.0002], ["Ga", "4a", 0.4995, 0.246, 0.9993], ["Sb", "4a", 0.3652, 0.4079, 0.1119], ["Sb", "4a", 0.3684, 0.2412, 0.6294], ["Sb", "4a", 0.3898, 0.0817, 0.1312]], "relaxed_in": "r²SCAN+rVV10", "starting_structure": "a calculated one from the Alexandria database"}, "ground_state": {"method": "r²SCAN+rVV10", "program": "our DFT code", "energy_above_hull_meV_per_atom": 7, "magnetic_order": "none"}, "notes_on_the_results": {"notes": ["VASP then ran DD-RSH-CAM on three of the defect's structures and on the perfect cell, with the atoms held. Those are the states that were stable in r²SCAN or might become so, and the hybrid hasn't tested any other charge. The valence-band top is the perfect cell's highest level, moved by r²SCAN's step from its k-point to the true top, and the gap of 0.7 eV is DD-RSH-CAM's by our DFT code. These values leave out spin–orbit coupling, which narrows the ground state's gap by 0.22 eV. DD-RSH-CAM's share of exact exchange falls from 100% at short range to 6% at long range, which is the inverse of the crystal's electronic permittivity, and is half way between at 0.4 Å. Our DFT code then ran each of VASP's DD-RSH-CAM supercells again, with its own PAW files, starting from VASP's spins, and sought no other spin. The hybrid's energies and forces, the potentials for its size corrections and the perfect cell's levels are all our DFT code's. VASP's runs give only the shapes and heights of the defect's orbitals, which decide whether a state counts, and the atoms' shares of the spin.", "As the Fermi level rises through the gap, the defect's charge goes from +1 to −1. (+1/−1) lies 0.47 eV above the valence-band top and 0.27 eV below the conduction-band bottom. It takes more than one electron at once (negative U), and there the charge 0 lies 0.27 eV higher by a hydrogen-like estimate.", "Counting from the valence-band top, the study from r²SCAN+rVV10's energies, in HSE06's gap of 0.6 eV, has (+1/−1) at 0.41 eV. That puts (+1/−1) 0.24 eV below HSE06's conduction-band bottom.", "At a charge of +1, it has 1 Sb at 1.74 Å and 1 Ga at 1.85 Å. At a charge of −1, it has 1 Ga at 1.57 Å, and one Ga atom has moved 1.1 Å towards it.", "The remaining notes are on the crystal's structure and ground state.", "In r²SCAN+rVV10, a gap as narrow as this crystal's is often half the real one, or less."]}, "run_times": {"this_property": ["Our DFT code, r²SCAN DFPT permittivity and Born charges with their ground state (12 atoms, 5×5×5 k-mesh, further k-points of its own for the field's response): 4.3 min on 16 vCPUs (AMD EPYC).", "Our DFT code, RPA@r²SCAN dielectric matrix at one q-point with its ground state (12 atoms, 1 k-point, 1,520 empty bands, 150 eV screening cutoff): 33 s on 16 vCPUs (AMD EPYC).", "Our DFT code, DD-RSH-CAM single point (12 atoms, 36 k-points): 4.0 min on 16 vCPUs (AMD EPYC).", "Our DFT code, DD-RSH-CAM's screened stand-in single point with band energies (12 atoms, 36 k-points, bands at 1 k-point): 4.6 min on 16 vCPUs (AMD EPYC).", "Our DFT code, r²SCAN single point, 2 runs (12 atoms): 6 s (3×3×3 k-mesh) and 38 s (5×5×5 k-mesh) on 4 vCPUs.", "Our DFT code, r²SCAN single point with band energies, 4 runs (12 atoms, 4×4×4 k-mesh): from 13 s (bands at 4 k-points) to 68 s (bands at 94 k-points) on 4 vCPUs, summing to 1.9 min.", "Our DFT code, HSE06 single point with band energies (12 atoms, 36 k-points, bands at 1 k-point): 3.6 min on 16 vCPUs (Intel Xeon).", "Our DFT code, r²SCAN DFPT permittivity and Born charges with their ground state (12 atoms, 3×3×3 k-mesh): 8.5 min on 4 vCPUs (AMD EPYC 9R45).", "Our DFT code, r²SCAN DFPT Γ-point phonons with their ground state (12 atoms, 3×3×3 k-mesh): 3.0 min on one H100 GPU.", "pydefect, finite-size charge corrections, 20 runs: 2 to 3 s each on 4 vCPUs (AMD EPYC), summing to 46 s.", "Our DFT code, DD-RSH-CAM single point of a supercell, 4 runs (1 k-point): from 3.5 min (48 atoms) to 6.7 min (49 atoms, spin-polarised) on 4 vCPUs (Intel Xeon), summing to 18 min.", "Its runs, timed or not, include those on the perfect crystal, and the semilocal search for the defect's structures."]}}